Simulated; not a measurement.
{"formula": "K3NaBe2F8", "space_group": "P-3m1", "property": "refractive index and optical absorption", "method": {"name": "r²SCAN by independent particles, moved to HSE06's gap, without excitons, local fields, phonons or spin–orbit coupling", "program": "dft", "known_error": "In our tests on 54 crystals with direct gaps over 1.2 eV, it missed the refractive index measured below the gap by 3% on average, while Abbe numbers were about a quarter too high, and absorption near the edge was often only half the measured."}, "notes": ["The onsets rest on HSE06's gap, which is too narrow in such halides, and leave out excitons, which lower a real edge and so take back part of that error. In our tests on five, that gap lay from 1.5 eV under the measured edge of absorption to 0.3 above it.", "The remaining notes are on the crystal's structure and ground state.", "The gap of a halide in r²SCAN is typically 25 to 35% too narrow, by our tests."], "values": {"refractive_index_at_long_wavelengths": 1.37, "electronic_permittivity": 1.88, "refractive_index_at_589_nm": 1.37, "refractive_index_at_589_nm_by_polarisation": {"across c": 1.37, "along c": 1.38}, "birefringence_at_long_wavelengths": 0.005, "birefringence_at_589_nm": 0.005, "abbe_number": 130, "onset_of_direct_absorption_at_1_per_μm_eV": 9.46, "onset_above_band_gap_eV": 0.19, "onset_of_direct_absorption_at_10_per_μm_eV": 10.31, "direct_absorption_at_589_nm_per_μm": 0, "efficiency_of_an_ideal_solar_cell_0.5_μm_thick_by_direct_absorption_percent": 0.0}, "structure": {"cell": {"a": 5.572, "c": 7.141}, "sites": [["K", "1a", 0, 0, 0], ["K", "2d", "1/3", "2/3", 0.3356], ["Na", "1b", 0, 0, 0.5], ["Be", "2d", "1/3", "2/3", 0.7736], ["F", "2d", "1/3", "2/3", 0.9848], ["F", "6i", 0.1831, 0.8169, 0.6903]], "relaxed_in": "r²SCAN", "starting_structure": "a calculated one from the Materials Project"}, "ground_state": {"method": "r²SCAN", "program": "dft", "energy_above_hull_meV_per_atom": 0, "magnetic_order": "none"}, "notes_on_the_results": {"notes": ["Every transition is moved up by 1.33 eV, which makes the least direct gap 9.34 eV, as in HSE06. The band gap in HSE06 is 9.27 eV, and without phonons nothing is absorbed between the two.", "The transition across r²SCAN's least direct gap, at Γ, is weak: its Kane energy 2|p|²/m is 0.98 eV, as a mean over polarisations (1.5 across c and 0.00 along c). That is summed over the 2 transitions within about 0.03 eV of the lowest. The first transition at that point whose mean Kane energy is 1 eV or more lies 0.50 eV higher.", "Some polarisation reaches 1 per μm at 9.39 eV, and at 9.95 eV all of them do, a spread of 0.56 eV. By axis, it is first reached at 9.39 eV across c and 9.95 eV along c.", "Up to 16 eV, the mean ε₂, smoothed by 0.1 eV, has peaks of 1.7 at 13.5 eV and 1.0 at 15.2 eV."]}, "run_times": {"this_property": ["HSE06 single point with band energies (14 atoms, 36 k-points, bands at 3 k-points): 20 s on 16 vCPUs (Intel Xeon).", "r²SCAN single point with independent-particle optics (14 atoms, 100 k-points, 99 bands, k·p interpolation between the k-points): 67 s on 4 vCPUs (Intel Xeon).", "r²SCAN single point with independent-particle optics (14 atoms, 100 k-points, 1 k-point for the optics, 34 empty bands): 15 s on 4 vCPUs (Intel Xeon).", "Together these used 11 vCPU-minutes."]}}